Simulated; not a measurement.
{"formula": "Rb2Ba3Cu2Sb2S10", "space_group": "C2/m", "property": "orbital make-up of the electronic states", "method": {"name": "r²SCAN+rVV10, with Löwdin's projections of the states", "program": "our DFT code", "known_error": "In our tests on 61 crystals, our DFT code and VASP agreed within 0.05 eV on a centre and 1 point on a share nine times in ten, but another choice of orbitals often changes a share by 10 to 60% of itself, and typically moves a centre by 0.1 eV, or by 0.3 for an early metal's d and 0.7 for a metal's p."}, "notes": ["Our DFT code projects the states on free atoms' orbitals, made orthogonal by Löwdin's method, and our own script averages over energy, so counts and shares are approximate.", "A shell's centre is the mean energy of the middle 80% of its filled states, over all its element's atoms, and its marks are the means around their 10% and 90% points. Its count includes its share of the bonds, so a formally empty shell has one too.", "The shares of the highest filled and the lowest empty state are means over any states that are degenerate with them. Those within 0.3 eV can differ, since a flatter band nearby can outweigh that state.", "The rest of the states lies in shells that aren't named, such as most elements' outer s, or in no orbital, as between the atoms. Most metals' empty p shells aren't projected on, so their neighbours' counts and shares take in part of that weight.", "The empty d shell of Ba is projected on for the shares, and not for the counts.", "The d shell of Ba is wide enough to take in part of the neighbours' states, so its weight in the filled states can be too high.", "These states are calculated without spin–orbit coupling, which would split Ba 5p, Rb 4p and Sb 5p.", "The remaining notes are on the crystal's structure and ground state.", "r²SCAN+rVV10 puts Cu's and Ag's filled d levels too high, so such a compound's gap is typically 0.6 to 1.1 eV too narrow, and can close."], "values": {"filled_shells": {"Rb 4p": {"electrons_per_atom": 6.0, "centre_eV": -11.21, "lower_mark_eV": -11.6, "upper_mark_eV": -11.0}, "Ba 5p": {"electrons_per_atom": 6.0, "centre_eV": -12.77, "lower_mark_eV": -13.5, "upper_mark_eV": -12.0}, "Cu 3d": {"electrons_per_atom": 9.7, "centre_eV": -1.89, "lower_mark_eV": -3.6, "upper_mark_eV": -0.5}, "Sb 5s": {"electrons_per_atom": 1.7, "centre_eV": -9.19, "lower_mark_eV": -14.3, "upper_mark_eV": -2.7}, "Sb 5p": {"electrons_per_atom": 2.7, "centre_eV": null, "lower_mark_eV": null, "upper_mark_eV": -1.7}, "S 3p": {"electrons_per_atom": 4.9, "centre_eV": -2.91, "lower_mark_eV": -5.8, "upper_mark_eV": -0.8}}, "shares_within_0.3_eV_of_the_valence_band_top_percent": {"S 3p": 58, "Cu 3d": 34, "Ba 5d": 2, "Sb 5p": 1, "the rest": 4}, "shares_within_0.3_eV_of_the_conduction_band_bottom_percent": {"S 3p": 58, "Sb 5p": 15, "Cu 3d": 3, "Ba 5d": 2, "Sb 5s": 2, "the rest": 20}, "shares_of_the_highest_filled_state_percent": {"S 3p": 58, "Cu 3d": 36, "Ba 5d": 1, "Sb 5p": 1, "the rest": 4}, "shares_of_the_lowest_empty_state_percent": {"S 3p": 42, "Sb 5p": 26, "Ba 5d": 6, "Cu 3d": 4, "Sb 5s": 1, "the rest": 22}}, "structure": {"cell": {"a": 15.878, "b": 7.344, "c": 9.257, "beta": 116}, "sites": [["Rb", "4i", 0.2895, 0, 0.066], ["Ba", "2a", 0, 0, 0], ["Ba", "4i", 0.1664, 0, 0.5098], ["Cu", "4h", 0, 0.2927, 0.5], ["Sb", "4i", 0.4331, 0, 0.7814], ["S", "4i", 0.3825, 0, 0.4919], ["S", "8j", 0.0653, 0.1464, 0.738], ["S", "8j", 0.1698, 0.2551, 0.2198]], "relaxed_in": "r²SCAN+rVV10", "starting_structure": "a calculated one from the Open Quantum Materials Database"}, "ground_state": {"method": "r²SCAN+rVV10", "program": "our DFT code", "energy_above_hull_meV_per_atom": 0, "magnetic_order": "none"}, "notes_on_the_results": {"notes": ["Part of Sb 5p lies far down, among the s bands, which pull its lower mark down to −12.7 eV, and can pull its centre too, which comes out at −4.74 eV, so neither is given as a value.", "Energies are from the valence-band top, and states are counted down to −12 eV, or −17 for Rb 4p, Ba 5p, Sb 5s, Sb 5p and S 3p. A shell may have gaps between its marks, so its centre is a mean and needn't be a level. Weight in a distant band can pull a mark far out, and the centre too.", "The highest energy at which Rb 4p holds most of the states is −10.92 eV, and the next band begins 2.10 eV above that. The highest energy at which Ba 5p holds most of the states is −12.32 eV, with no empty range between that and the next filled states."]}, "run_times": {"this_property": ["Our DFT code, r²SCAN+rVV10 single point with density of states, 2 runs (19 atoms, 48 k-points, 567-point k-mesh for the density of states): 60 to 66 s each on 16 vCPUs (AMD EPYC).", "Of these, the runs added for the analysis of the shells (methods run: r²SCAN+rVV10) used 16 vCPU-minutes.", "Of these, the runs added for the analysis of the band edges (methods run: r²SCAN+rVV10) used 18 vCPU-minutes.", "A calculation may also rest on runs that weren't added for it."]}}